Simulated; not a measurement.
{"formula": "Zn3BeS4", "space_group": "I-42m", "property": "point defect", "of": {"defect": "interstitial Zn"}, "method": {"name": "r²SCAN supercell at one k-point, searched from several starting structures in PBEsol, corrected for its size, and set against HSE06's band edges", "program": "VASP 6.6.1, with our DFT code for the band edges and the permittivity, and pydefect 0.10.1 for the correction", "known_error": "This sort of defect wasn't checked systematically, but donors' levels deeper than 0.1 eV were 0.4 eV from measured ones on average, and anion vacancies' 0.6 eV; formation energies were 0.5 eV off for Schottky and Frenkel pairs, nearly all in halides, and a like calculation of neutral oxygen vacancies was 0.8 eV off."}, "notes": ["Charges from +2 to −4 were calculated, in a supercell of 48 atoms whose images lie 9.8 Å apart. There, at one mean-value k-point, away from Γ, VASP relaxed 37 defect structures with PBEsol, and then, with r²SCAN, the best at each charge that the defect held. A relaxation stops, often at its first step in the second functional, once it is predicted to gain under 4 meV more in the first or 8 meV in the second, and that gain is counted. One that runs out of steps may have up to 50 meV left. The size correction (after Kumagai and Oba) uses a static permittivity of 8.2 to 8.3 by axis.", "The remaining notes are on the crystal's structure and ground state.", "The gap in r²SCAN is typically 20 to 30% too narrow, by our tests."], "caution": "Some of these results are doubtful; see the notes after them.", "structure": {"cell": {"a": 5.262, "c": 10.485}, "sites": [["Zn", "2a", 0, 0, 0], ["Zn", "4d", 0, 0.5, 0.25], ["Be", "2b", 0, 0, 0.5], ["S", "8i", 0.2329, 0.2329, 0.382]], "relaxed_in": "r²SCAN", "starting_structure": "a calculated one from the Alexandria database"}, "values": {"host_band_gap_eV": 4.0, "stable_charges": [2, 0, -2], "further_charges_may_be_stable": true, "transition_levels": [{"charges": "+2/0", "above_valence_band_eV": 2.82, "below_conduction_band_eV": 1.18}, {"charges": "0/-2", "above_valence_band_eV": 3.5, "below_conduction_band_eV": 0.5}], "formation_energy_with_fermi_level_at_valence_band_top_eV": {"+2": -1.46, "+1": 1.53, "0": 4.19, "-1": 7.7, "-2": 11.2, "-3": 15.99}, "formation_energy_with_fermi_level_in_mid_gap_eV": 2.54, "growth_for_these_energies": {"favours_the_defect": "most", "chemical_potentials_from_elements_at_0_K_eV": {"Zn": 0.0}, "in_equilibrium_with": ["the phases into which the crystal would decompose, in its place", "elemental Zn"]}, "opposite_growth": {"chemical_potentials_from_elements_at_0_K_eV": {"Zn": -1.96}, "in_equilibrium_with": ["the phases into which the crystal would decompose, in its place", "elemental S", "solid BeS from the Materials Project"], "adds_to_formation_energy_eV": 1.96}, "capture_of_a_carrier": {"charge_before": 0, "captures": "hole", "zero_phonon_line_eV": 2.66, "relaxation_energy_eV": 0.63, "mean_phonon_energy_meV": 38, "huang_rhys_factor": null, "classical_barrier_to_nonradiative_capture_eV": null, "emission_peak_if_radiative_eV": 2.03, "emission_width_at_300_K_eV": 0.46}}, "ground_state": {"method": "r²SCAN", "program": "our DFT code", "energy_above_hull_meV_per_atom": 12, "magnetic_order": "none"}, "notes_on_the_results": {"notes": ["Aligned by the mean electrostatic potential, HSE06's valence-band top lies 0.46 eV below r²SCAN's, and its conduction-band bottom 0.16 eV above r²SCAN's, whose gap is 3.38 eV with the supercell's settings. Unless it is said below, a deep level stays put while those edges move, so its depth changes by that edge's shift.", "The level (+2/0) takes more than one electron at once (negative U), and there the charge +1 lies 0.17 eV higher. The level (0/−2) takes more than one electron at once, but there the charge −1 lies 0.00 eV higher, so near that a negative U isn't shown.", "At a charge of +2, it has 4 S at 2.26 to 2.37 Å, and one Be atom has moved 2.6 Å away from it. At a charge of 0, it has 5 Zn at 2.37 to 2.69 Å and 4 S at 2.42 to 2.70 Å. At a charge of −2, it has 2 S at 2.27 to 2.31 Å and 3 Zn at 2.38 to 2.77 Å, and 2 Zn atoms have moved 1.0 to 1.4 Å off their sites.", "These energies put the crystal 12 meV per atom above its competing phases of other formulas, which is within the functional's error, so it is taken as level with them, which narrows the chemical potentials' range or fixes them.", "At a charge of 0 the defect can capture a hole from the valence-band top, which frees 2.66 eV. The atoms then move, and give 0.63 eV to phonons, so the emission peaks at 2.03 eV. Of that relaxation, 0.13 eV is the correction for the cell's size, mostly for the ions' polarisation beyond it. The motion and its forces are only those within the cell. By the forces that set off that motion, the phonons' mean energy is 38 meV. That makes the band 0.37 eV wide at half its height in the cold, and 0.46 eV at 300 K. The classical barrier to capture and the Huang–Rhys factor are too sensitive to the small forces that were left on the initial structure to be given. Any error in HSE06's gap passes into these energies. This capture is at the level (+1/0), 2.66 eV above the valence-band top and 1.34 eV below the conduction-band bottom. That isn't among the levels above, since the state at a charge of +1 misses being stable by 0.17 eV where it comes nearest. In that state, with one unpaired electron and 34% of the atoms' spin on one Zn, it has 4 S at 2.37 to 2.51 Å, 5 Zn at 2.51 to 2.77 Å and 1 Be at 2.88 Å. Stiff modes rule the phonons' mean energy, so a Huang–Rhys factor made from it would be a lower bound. In our tests in GaN, this method's emission peaks were 0.15 to 0.9 eV too low.", "At charges of +2, 0, −2 and −4, 13 of the structures began with this Zn exchanged with a nearby Be, or in a further void, between cations. Low-lying results were relaxed at neighbouring charges too. At least one of those runs didn't settle, or rearranged the whole cell, and is left out. The promising ones were relaxed with r²SCAN too, and were to count only where they lay over 0.05 eV below the best other structure. In VASP's runs with r²SCAN, those led to a lower structure than the rest of the search did, by 0.35 eV at +2, 0.21 eV at −3 and 0.56 eV at −4. At +2, −3 and −4 this Zn has taken the place of one Be, and lies 0.18 to 0.42 Å from that site. So the defect is there really Zn on Be's site, with an interstitial Be 2.80 to 3.17 Å away. At +2 that Be has 4 S at 2.14 to 2.17 Å. No barrier between the forms was calculated, so a higher one may persist, with other levels. Not every stable charge has that form, and a level between two forms holds only in equilibrium, since the atoms have to change places. At +1 two structures with this Zn as an ordinary interstitial are about equally low, so which of them the defect takes is uncertain. At 0 two structures with this Zn as an ordinary interstitial are about equally low, so which of them the defect takes is uncertain. At −1 two structures with this Zn as an ordinary interstitial are about equally low, so which of them the defect takes is uncertain. Once this Zn has the site of one Be, and that atom lies about 4.1 Å away or more, the two are taken as separate defects, and aren't counted here. Those may together cost less.", "Where this defect's charge is −3 or −4, an atom has left its site, or a carrier lies some way off, so the defect has no clear centre. The size correction's point charge is then put at whichever of several places, among the defect's parts, makes the correction largest. One point charge describes so extended a defect only roughly, so those energies and their levels are less sure.", "With the Fermi level at the valence-band top, the formation energy is 20.88 eV at a charge of −4. By these runs that charge is never stable, and in a larger cell the defect may not keep it.", "With the Fermi level less than 0.73 eV above the valence-band top its energy is below zero, so it would form until it had pushed the Fermi level back.", "The size correction reaches 1.7 eV, so the energy at a charge of −3 is less sure. Each charge's spin was chosen in PBEsol, at a k-point that splits degenerate levels, so a higher one may be the true one. Only its likeliest places were calculated, so a lower one may have been missed. Only the nearest neighbours are listed, so longer bonds may be left out. HSE06 often makes so wide a gap too narrow, by a few tenths of an eV or, in the widest, by over 2 eV, so levels may lie further from one edge or both than is given, and one just inside the true gap may be missed. The edges' error also passes into the formation energies of charged states, and of those with a shallow or localised carrier.", "Any figure here that rests on the energy at a charge of −4 may be only rough. The size correction takes the defect for one point charge, which fits at least one of its states there poorly."]}, "run_times": {"this_property": ["Our DFT code, r²SCAN single point (8 atoms, 75 k-points): 5 s on 4 vCPUs (AMD EPYC).", "Our DFT code, HSE06 single point with band energies (8 atoms, 32 k-points, bands at 1 k-point): 16 s on 16 vCPUs (AMD EPYC).", "Our DFT code, r²SCAN single point with band energies (8 atoms, 147 k-points, bands at 4 k-points): 6 s on 4 vCPUs (AMD EPYC).", "Our DFT code, r²SCAN DFPT Γ-point phonons, permittivity and Born charges with their ground state (8 atoms, 75 k-points, further k-points of its own for the field's response): 39 s on 4 vCPUs (AMD EPYC).", "pydefect, finite-size charge corrections, 42 runs: 1 to 7 s each on 4 vCPUs, summing to 2.0 min.", "Its runs, timed or not, include those on the perfect crystal, and any on an element, but not those behind its hull of competing phases."]}}